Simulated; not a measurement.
{"formula": "Ag3InGa2", "space_group": "Pmmn", "property": "optical response and colour of a metal", "method": {"name": "r²SCAN", "program": "dft", "known_error": "In our tests on 21 metals, its reflectance near 633 nm missed the measured one by 4 percentage points in the median, but by 19 to 28 in copper, TiN and AuAl₂, and in an earlier test by 38 in VN."}, "notes": ["The spectrum is that of independent particles, without local fields or spin–orbit coupling. The free electrons' damping isn't calculated, but taken as 0.1 eV. The transitions between bands are smeared by 0.1 eV, and their lifetimes, which would smooth peaks and dips, are left out.", "A reflectance is a flat surface's at normal incidence, and the colour is that of its mirror reflection in daylight. They and ε are means over polarisations. The film is free-standing and has that mean ε, and the sunlight is AM1.5G. The sphere is far smaller than the wavelength, and a value for a range is a mean over photon energy.", "r²SCAN puts the filled d bands of Ag too high, so any transitions from them begin too low, in a true metal by some tenths of an eV.", "The lowest plasmon is taken as the first energy at which ε₁ rises through zero with an ε₂ under 2, or under 5 if that zero is sharp. The strongest peak of energy loss can lie far higher. Over 8 eV ε₁ often grazes zero, so the plasmon can be many eV wide, and another zero could have counted. Its energy hasn't been tested against measurement."], "structure": {"origin_choice": 2, "cell": {"a": 3.948, "b": 9.939, "c": 5.579}, "sites": [["Ag", "2a", 0.25, 0.25, 0.1341], ["Ag", "4e", 0.25, 0.5788, 0.127], ["In", "2a", 0.25, 0.25, 0.6324], ["Ga", "4e", 0.25, 0.5768, 0.6362]], "relaxed_in": "r²SCAN", "starting_structure": "a calculated one from the Alexandria database"}, "values": {"unscreened_plasma_energy_of_free_electrons_eV": 6.87, "least_unscreened_plasma_energy_over_polarisations_eV": 6.28, "polarisation_of_plasmon_and_onset": "along a", "lowest_plasmon_eV": 10.81, "interband_onset_eV": null, "reflectance_percent": {"450 nm": 76, "550 nm": 75, "633 nm": 75, "650 nm": 75}, "permittivity_at_633_nm": {"ε1": -18, "ε2": 25}, "interband_ε2": {"0.5 eV": 83, "0.75 eV": 62, "1 eV": 49, "1.25 eV": 39, "1.5 eV": 31, "2 eV": 24, "3 eV": 11, "5 eV": 3.0}, "plasmonic_quality_−ε1/ε2_at_633_nm": 0.73, "colour_CIELAB": {"L*": 90, "a*": 0, "b*": 0, "C*": 0}, "sunlight_absorbed_by_an_opaque_piece_percent": 23, "daylight_through_a_10_nm_film_percent": 16, "width_of_hyperbolic_range_eV": 0.0, "absorption_of_a_small_sphere_in_water_um2_per_um3": {"400 to 700 nm": 9.2, "700 to 1350 nm": 2.8}, "mean_interband_ε2_from_800_to_2500_nm": 50}, "ground_state": {"method": "r²SCAN", "program": "dft", "energy_above_hull_meV_per_atom": 62, "magnetic_order": "none"}, "notes_on_the_results": {"notes": ["The free electrons' plasma energy is 6.87 eV (7.4 along a, 6.9 along b and 6.3 along c). The plasmon is given for light polarised along a, where the crystal conducts best. With the transitions between bands, the lowest plasmon lies at 10.81 eV, where that polarisation's ε₁ rises through zero and ε₂, with the free electrons' part, is 1.2.", "For light polarised along a, the ε₂ of the transitions between bands is already over 1 at 0.3 eV, the lowest energy that is looked at, so no onset is given. A clear window, in which it stays under 1 just above the plasmon, is looked for only where the plasmon lies under 5 eV.", "At 633 nm, by axis, ε is −25 + 24i along a, −28 + 17i along b and −2.5 + 35i along c. Depending on the polarisation, it reflects 78% along a, 83% along b and 64% along c, a contrast of 20 points by the unrounded values.", "The absorption of a small sphere of it in water has no strong, clear peak between 0.5 and 5 eV, but rises to 180 μm² per μm³ by 5 eV. The sphere's plasmon needs ε₁ near −3.5 and a small ε₂.", "From 1.45 eV to 1.81 eV, ε₁ is negative for one polarisation and positive for another. But to count as hyperbolic it has to be larger in size than ε₂ in both, and no such range is 0.05 eV wide. Within that stretch it comes nearest at 1.64 eV, where ε is −29 + 30i along a, −40 + 25i along b and 3.8 + 32i along c."]}, "run_times": {"this_property": ["r²SCAN single point with independent-particle optics (12 atoms, 288 k-points, 144-point k-mesh for the optics, 163 bands, k·p interpolation between the k-points): 3.1 min on 4 vCPUs (Intel Xeon)."]}}